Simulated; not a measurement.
{"formula": "Ca3BiI3", "space_group": "Pm-3m", "property": "refractive index and optical absorption", "method": {"name": "r²SCAN+rVV10 by independent particles, moved to HSE06's gap, without excitons, local fields, phonons or spin–orbit coupling", "program": "dft", "known_error": "In our tests on 54 crystals with direct gaps over 1.2 eV, it missed the refractive index measured below the gap by 3% on average, while Abbe numbers were about a quarter too high, and absorption near the edge was often only half the measured."}, "notes": ["The onsets share the error of HSE06's gap. In our tests on 56 compounds of Tl, Pb or Bi, HSE06 without spin–orbit coupling missed the measured gap by 0.5 eV on average, and was usually too wide.", "The remaining notes are on the crystal's structure and ground state.", "Without spin–orbit coupling, the gap in r²SCAN+rVV10 of a compound of Pb, Bi or Po can be far wider than the real one, as it is in PbTe and Bi₂Te₃.", "With spin–orbit coupling a gap in r²SCAN+rVV10 is usually too narrow, so it needn't be nearer the real one than the gap without."], "caution": "Some of these results are doubtful; see the notes after them.", "structure": {"cell": {"a": 6.365}, "sites": [["Ca", "3c", 0, 0.5, 0.5], ["Bi", "1b", 0.5, 0.5, 0.5], ["I", "3d", 0.5, 0, 0]], "relaxed_in": "r²SCAN+rVV10", "starting_structure": "a calculated one, made by putting other elements into a structure from the Materials Project or the Crystallography Open Database and relaxing it with the learned potential PET-OMat"}, "values": {"refractive_index_at_long_wavelengths": 2.36, "electronic_permittivity": 5.56, "refractive_index_at_589_nm": 2.79, "abbe_number": null, "onset_of_direct_absorption_at_1_per_μm_eV": 2.0, "onset_above_band_gap_eV": 0.01, "onset_of_direct_absorption_at_10_per_μm_eV": 2.53, "direct_absorption_at_589_nm_per_μm": 4.1, "efficiency_of_an_ideal_solar_cell_0.5_μm_thick_by_direct_absorption_percent": 22.6}, "ground_state": {"method": "r²SCAN+rVV10", "program": "dft", "energy_above_hull_meV_per_atom": 10, "magnetic_order": "none"}, "notes_on_the_results": {"notes": ["Every transition is moved up by 0.42 eV, which makes the least direct gap 1.99 eV, as in HSE06. That is also its band gap.", "The transition across r²SCAN+rVV10's least direct gap, at Γ, is allowed: its Kane energy 2|p|²/m is 2.18 eV, as a mean over polarisations. Several states lie at each end, and the Kane energy is summed over those at one end.", "Up to 9 eV, the mean ε₂, smoothed by 0.1 eV, has peaks of 5.8 at 4.9 eV, 7.1 at 6.2 eV and 7.0 at 7.6 eV.", "Light of 589 nm lies above the direct gap, so the index there is the real part of a complex one, which we haven't tested and which can change fast with the wavelength. The index rises by 0.1118 from 656 to 486 nm, for an Abbe number of 16.0, which doesn't count, since the crystal absorbs at or near those wavelengths.", "Sunlight (AM1.5G) offers 14.8 mA/cm² above the band gap of 1.99 eV, of which a film 500 nm thick on a mirror, with no reflection at its front, absorbs 14.5. With only the radiative loss of a perfect absorber with that gap, a film's efficiency would be 22.6%.", "Spin–orbit coupling, which is left out, narrows the least direct gap by 0.52 eV, and may move the onsets by as much. The absorption at 589 nm could then be much stronger. A solar cell's efficiency could be far from this one.", "The remaining notes are on the crystal's structure and ground state.", "The crystal lies 10 meV per atom above another structure of this formula, one built by analogy with a form of Ca₃PI₃, in space group I4_132."]}, "run_times": {"this_property": ["HSE06 single point (7 atoms, 32 k-points): 8 s on 16 vCPUs (Intel Xeon).", "r²SCAN+rVV10 single point with independent-particle optics (7 atoms, 54 k-points, 108 bands, k·p interpolation between the k-points): 40 s on 4 vCPUs (Intel Xeon).", "r²SCAN+rVV10 single point with independent-particle optics (7 atoms, 54 k-points, 1 k-point for the optics, 31 empty bands): 17 s on 4 vCPUs (Intel Xeon).", "Together these used 5.9 vCPU-minutes."]}}